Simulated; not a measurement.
{"formula": "Ag8Au2Zn", "space_group": "C2/m", "property": "Bader charges", "method": {"name": "r²SCAN, with Bader's analysis of the density", "program": "our DFT code", "known_error": "In our tests on over 100 crystals, our DFT code's and VASP's mean charges of an element differed by 0.01 e in the median, and by about 0.3 e at most, in perchlorates, where our DFT code's match a calculation with all the electrons."}, "notes": ["Sites are numbered by element in the order of the structure's list, and are given only where an element's atoms differ by 0.05 e or more.", "A Bader charge is not an oxidation state: in a salt it's usually smaller, and in an alloy it also counts how the atoms share the space.", "Our own script averages the atoms' charges, and gives any maximum of the density on a bond between two like atoms of a non-metal or metalloid to those atoms.", "Electrons between the atoms, as in an electride, count as an atom's unless the density has a maximum there.", "The values leave out spin–orbit coupling."], "values": {"mean_charges_e": {"Ag": 0.04, "Au": -0.31, "Zn": 0.34}, "charges_of_unlike_sites_e": {"Ag1": 0.06, "Ag2": 0.07, "Ag3": 0.03, "Ag4": -0.01}, "mean_basin_volumes_Å3": {"Ag": 16.8, "Au": 19.5, "Zn": 13.9}}, "structure": {"cell": {"a": 14.7, "b": 4.102, "c": 6.432, "beta": 104.97}, "sites": [["Ag", "4i", 0.0893, 0, 0.4479], ["Ag", "4i", 0.1798, 0, 0.9099], ["Ag", "4i", 0.3657, 0, 0.8218], ["Ag", "4i", 0.4552, 0, 0.2685], ["Au", "4i", 0.2741, 0, 0.3631], ["Zn", "2a", 0, 0, 0]], "relaxed_in": "r²SCAN", "starting_structure": "a calculated one from the Alexandria database"}, "ground_state": {"method": "r²SCAN", "program": "our DFT code", "energy_above_hull_meV_per_atom": 31, "magnetic_order": "none"}, "run_times": {"this_property": ["Our DFT code, r²SCAN single point with Bader charges (11 atoms, 540 k-points): 26 s on 16 vCPUs (AMD EPYC)."]}}